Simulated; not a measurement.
{"formula": "SrCaRu2Si4", "space_group": "Pm", "property": "core-level binding energy in X-ray photoemission", "of": {"line": "Ru 3d5/2"}, "method": {"name": "HSE06 without the valence electrons' spin–orbit coupling, with a core electron lifted to the Fermi level on one atom in a supercell of 32 atoms, and the valence electrons relaxed (ΔSCF)", "program": "dft", "known_error": "In our tests without moments, this calculation in HSE06 put 15 measured lines of elements past Ti too low by 0.4 to 2.8 eV, so only differences between one element's crystals should be set against measurements."}, "notes": ["The sites of Ru are numbered as the structure lists them, and a value without a site is the mean over its atoms.", "The energies are the calculation's own, with no measured line to set their scale. In the supercell, the DFT code's search for a lower state of the electrons was off. Satellites, vibrations and surfaces are left out."], "structure": {"cell": {"a": 4.582, "b": 3.994, "c": 8.355, "beta": 102.56}, "sites": [["Sr", "1a", 0, 0, 0], ["Ca", "1b", 0.1582, 0.5, 0.3949], ["Ru", "1a", 0.6969, 0, 0.5796], ["Ru", "1b", 0.456, 0.5, 0.8048], ["Si", "1a", 0.2458, 0, 0.6822], ["Si", "1a", 0.6101, 0, 0.2886], ["Si", "1b", 0.5477, 0.5, 0.1068], ["Si", "1b", 0.9075, 0.5, 0.6997]], "relaxed_in": "r²SCAN", "starting_structure": "a calculated one from the Open Quantum Materials Database"}, "values": {"binding_energy_from_the_fermi_level_eV": 277.65, "binding_energy_from_the_fermi_level_by_site_eV": {"Ru1": 277.69, "Ru2": 277.62}, "counted_from": "the Fermi level"}, "ground_state": {"method": "r²SCAN", "program": "dft", "energy_above_hull_meV_per_atom": 11, "magnetic_order": "none"}, "notes_on_the_results": {"notes": ["The same calculation in plain r²SCAN gives a mean of 279.69 eV. Part of that difference is the core's own, and alike in all of the element's crystals."]}, "run_times": {"this_property": ["HSE06 single point (8 atoms, 144 k-points): 27 s on 16 vCPUs (Intel Xeon).", "HSE06 ΔSCF core-level binding energy from a ground state and a spin-polarised core-hole run, 2 runs (32 atoms, 36 k-points): 17 to 31 min each on 32 vCPUs (Intel Xeon).", "r²SCAN single point (8 atoms, 144 k-points): 18 s on 4 vCPUs (Intel Xeon).", "r²SCAN ΔSCF core-level binding energy from a ground state and a spin-polarised core-hole run, 2 runs (32 atoms, 36 k-points): 66 s to 2.0 min each on 16 vCPUs.", "Together these used 27 vCPU-hours."]}}